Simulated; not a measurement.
{"formula": "Cs2SnSe2S", "space_group": "C2/m", "property": "vacancy", "of": {"defect": "Se vacancy", "site": ["Se", "4i", 0.3925, 0, 0.5868], "charge": 0}, "method": {"name": "r²SCAN+rVV10 supercell, relaxed in a fixed cell", "program": "dft", "known_error": "In 25 pure metals the vacancy's energy was 0.3 eV from the measured one on average and up to 1.1 eV off, and five vacancies other than O's in compounds with a gap were 0.2 to 1.1 eV too low; no alloy or metallic compound was checked, and of magnetic compounds only two oxides, whose O vacancies were 0.3 and 0.9 eV too high."}, "notes": ["It is in a supercell of 60 atoms that repeats every 10.5 Å.", "In the compound the chemical potential of Se is at most its element's, and wherever it is lower, the vacancy costs less by as much.", "Only the neutral defect was calculated, though in a crystal with a gap a charged one may cost less.", "An element's sites are numbered in the order in which the structure lists them.", "The values leave out spin–orbit coupling.", "The remaining notes are on the crystal's structure and ground state.", "The gap in r²SCAN+rVV10 is typically 20 to 30% too narrow, by our tests."], "values": {"formation_energy_with_its_atom_put_in_its_element_eV": 1.27, "the_same_with_no_atom_moved_eV": 1.65, "element_as": "trigonal Se (space group P3_121)", "change_of_net_moment_muB": 0.0}, "structure": {"cell": {"a": 14.584, "b": 7.39, "c": 10.487, "beta": 125.62}, "sites": [["Cs", "4i", 0.0826, 0, 0.3541], ["Cs", "4i", 0.297, 0, 0.1773], ["Sn", "4i", 0.3818, 0, 0.8129], ["Se", "4i", 0.1953, 0, 0.7662], ["Se", "4i", 0.3925, 0, 0.5868], ["S", "4g", 0, 0.254, 0]], "relaxed_in": "r²SCAN+rVV10", "starting_structure": "a calculated one, made by putting other elements into a structure from the Materials Project or the Crystallography Open Database and relaxing it with the learned potential PET-OMat"}, "ground_state": {"method": "r²SCAN+rVV10", "program": "dft", "energy_above_hull_meV_per_atom": 0, "magnetic_order": "none"}, "notes_on_the_results": {"notes": ["Of the sites that DFT relaxed, the cheapest is Se2.", "Relaxing moves the nearest atom, Sn, by 0.37 Å inwards.", "The crystal's gap in r²SCAN+rVV10 is 2.39 eV, and the vacancy leaves 2.0 electrons in it, about 0.4 eV above the valence band. Further filled levels lie up to about 0.1 eV above the valence band.", "A learned potential (PET-OMat) gave DFT its first guesses, and found no other low minimum by pushing the atoms around this vacancy. From the undistorted crystal, DFT reached the same energy. Also relaxed: Se1, 0.05 eV higher (its largest move is Sn's 0.67 Å and its highest filled level lies about 0.4 eV above the valence band)."]}, "run_times": {"this_property": ["The learned potential PET-OMat, relaxations of a supercell with a vacancy (59 atoms, 2 defect positions): 59 s on 16 vCPUs (AMD EPYC).", "r²SCAN+rVV10 relaxation in a fixed cell, 5 runs (6 k-points): from 57 s (60 atoms, 5 steps) to 2.9 min (59 atoms, 9 steps) on 16 vCPUs (Intel Xeon), summing to 7.8 min.", "r²SCAN+rVV10 single point, 12 runs (59 atoms): from 29 s (9 k-points) to 2.8 min (6 k-points, spin-polarised) on 16 vCPUs, summing to 13 min.", "r²SCAN+rVV10 single point, 2 runs (12 atoms): 17 s (30 k-points) and 21 s (45 k-points) on 4 vCPUs (Intel Xeon).", "Together these used 5.8 vCPU-hours.", "Its runs, timed or not, include those on the perfect crystal, but not any shared ones behind its element's energy."]}}